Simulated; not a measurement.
{"formula": "SrHfO3", "space_group": "I4/mcm", "property": "phonon-limited carrier mobility", "of": {"carriers": "electrons"}, "method": {"name": "An attempt at the iterated Boltzmann equation with all phonons and electron–phonon matrix elements in PBEsol at the structure given, dipoles and quadrupoles included, on bands that our own script fitted to HSE06's, with spin–orbit coupling in the bands but not in the permittivities", "program": "ABINIT 10.8.3, and our DFT code for HSE06's bands", "known_error": "In our tests it found imaginary phonons in several crystals that exist at 300 K, among them halides of silver and thallium, and cubic perovskites."}, "notes": ["In an oxide whose conduction band is made of d states, as this one's may be, the electrons drag a distortion of the lattice along. This calculation leaves that out, and gave two such oxides five and eight times their measured mobilities.", "The remaining notes are on the crystal's structure and ground state.", "A real form can lie above another if it is made at high pressure or temperature. DFT can also misrank two forms, as r²SCAN puts rutile above anatase, and hcp Co above bcc.", "The gap in r²SCAN is typically 20 to 30% too narrow, by our tests.", "With spin–orbit coupling a gap in r²SCAN is usually too narrow, so it needn't be nearer the real one than the gap without."], "caution": "Some of these results are doubtful; see the notes after them.", "structure": {"cell": {"a": 5.743, "c": 8.294}, "sites": [["Sr", "4b", 0, 0.5, 0.25], ["Hf", "4c", 0, 0, 0], ["O", "4a", 0, 0, 0.25], ["O", "8h", 0.1959, 0.6959, 0]], "relaxed_in": "r²SCAN", "starting_structure": "a calculated one from the Materials Project"}, "values": {"drift_mobility_300K_cm2_per_V_s": null}, "ground_state": {"method": "r²SCAN", "program": "our DFT code", "energy_above_hull_meV_per_atom": 7, "magnetic_order": "none"}, "notes_on_the_results": {"notes": ["No value is given, since the crystal has imaginary phonons in PBEsol at this structure, which wasn't relaxed in PBEsol. The crystal may distort, or be held by its atoms' own motion, or PBEsol may be wrong at this structure.", "The run's numbers follow all the same, and may be far off. Its mobility at 300 K came out at 45 cm²/(V s) as a mean over directions, with 35 in the basal plane and 66 along c. The imaginary phonons, which reach about 9.4i meV, are left out of the scattering. Real phonons near zero energy scatter too strongly, since nothing here stiffens them as the atoms' own motion would at 300 K.", "The electrons lie in one valley at Γ.", "Averaged over the electrons at 300 K, their conductivity mass is 0.69 mₑ as a mean over directions and their density-of-states mass 0.69 mₑ. The mobility and that conductivity mass imply that they lose their momentum every 18 fs.", "With PBEsol's gap widened by 1.65 eV, as much as HSE06 widens it, and without spin–orbit coupling, the electronic permittivity is 3.9 as a mean over directions. The highest phonon has 100 meV.", "With a third as many wavevectors for the carriers, the mobility is 8% higher.", "The remaining notes are on the crystal's structure and ground state.", "The crystal lies 7 meV per atom above another structure of this formula, one from the Materials Project in space group Pnma."]}, "run_times": {"this_property": ["ABINIT, PBEsol search for band valleys with its ground state (10 atoms, bands with spin–orbit coupling): 48 min on 32 vCPUs (AMD EPYC).", "ABINIT, PBEsol DFPT electron–phonon coupling with its ground state and iterative Boltzmann mobilities, completed despite an imaginary phonon (10 atoms, 3×3×3 q-mesh, k-meshes up to 32×32×32 near the band edge, bands with spin–orbit coupling): 2.9 h on 60 vCPUs (Intel Xeon)."]}}